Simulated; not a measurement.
{"material": "amorphous SiO₂/largely crystalline HfO₂ with an oxide layer of 50% Be and 50% Mg", "family": "dipole layers between amorphous silica and largely crystalline hafnia", "design": {"dopant": "Mg", "codopant": "Be", "share": 50}, "added_cations_1e14_per_cm2": {"Be": 3.63, "Mg": 3.63}, "method": "Learned potentials made this structure. NEP89 quenched the two films, and PET-MAD relaxed them, and then, with every mass set to 25 u, melted the middle of the stack at 5000 K, held it at 3200 K for 4.5 ps, cooled it to 1400 K in 9 ps and then to 100 K, and relaxed it. r²SCAN at 500 eV (PAW, Γ point, dipole correction) then relaxed it for up to 12 steps, towards 0.12 eV/Å. Atoms tagged 0 stayed where the potentials put them, and those tagged 2 moved as one body. The undoped stacks' and crystalline oxides' values were calculated beforehand in the DFT code, with the same PAW files. A threshold shift is the vacuum step of a blank, which is the same stack with a layer of HfO₂, less this stack's.", "check_against_measurements": "This method missed its check: for six elements, differences between mean shifts were 0.32 V off, where 0.25 was allowed and predicting no change gives 0.44. That supports a large change's direction, and not its size. The other quantities are unchecked. No measured shift was compared for Be.", "limits": "There is no silicon channel, gate metal or fixed charge, and the layer was put at the interface by hand. The potentials have no explicit long-range electrostatics. PET-MAD's energies favour large dipoles more than r²SCAN's do, so it probably exaggerates differences between layers. The slab's free faces can set its gap. The melt's height is fixed by an assumed volume for each oxide, which the added thickness mostly repeats.", "note": "This is one small glass. Its step scatters from glass to glass by 0.6 to 1.2 V, depending on the layer, so only the mean of many is a prediction. A state's shares are as the DFT code divides it among the atoms, and another division would give other shares.", "zero_of_the_shifts": "The blank only adds HfO₂ to HfO₂, which should shift nothing, yet its vacuum step lies 0.26 ± 0.05 V from that of the stack with no layer, for an unknown cause. So the zero of these shifts is unsure by about that much, and those from the blank were mostly more negative than the measured ones. This layer's mean shift is negative from the blank and positive from the stack with no layer, so the calculation doesn't show which way it moves a threshold.", "threshold_shift_of_all_cells_V": {"mean": -0.134, "standard_error": 0.073, "cells": 125, "mean_from_the_stack_with_no_layer": 0.137}, "r2SCAN": {"vacuum_step_hafnia_less_silica_eV": -0.36, "slab_gap_eV": 3.463, "highest_filled_state_shares": {"O": 0.91, "Si": 0.0, "Hf": 0.09, "Be": 0.0, "Mg": 0.0}, "lowest_empty_state_shares": {"O": 0.41, "Si": 0.01, "Hf": 0.53, "Be": 0.01, "Mg": 0.03}, "threshold_shift_V": -1.317, "largest_force_left_eV_per_angstrom": 0.099, "dopants": {"Be": {"effective_coordination_number": 3.62, "oxygen_bond_angstrom": 1.638, "share_of_its_oxygens_on_Si": 0.36, "share_of_its_oxygens_on_Hf": 0.82}, "Mg": {"effective_coordination_number": 4.43, "oxygen_bond_angstrom": 2.066, "share_of_its_oxygens_on_Si": 0.35, "share_of_its_oxygens_on_Hf": 0.88}}, "Si_O_Si_bridges": 40, "oxygens_on_one_Si": 16, "O_O_bonds": 0}, "structure_from_the_learned_potentials": {"cell_angstrom": [10.5, 10.5, 28.0], "elements": "O O O O Si O O Si Si Si O O Si O O O O Si Si O O O O O Si Si O Si O O O O O Si Si Si O Si Si Si Si O O O O O O Si O O O O O O O O O O Si Si Si O O Si O O Si O O O Si O O O Hf O O Hf O O O Hf O O Hf O Hf Hf O O O O Hf Hf Hf O O O Hf Hf O O O O O O O Hf Hf Hf Hf O O Hf Hf O O O O Hf O O Hf Hf O Hf O Hf O O O Hf O O O O O O Hf O O O O O Be Be O Mg Be Be Mg O O O O O Mg Mg O O", "tags": "0100101111100111011011101001101010000000011100100110101000010000011011102121121212222122211211122112222222111111122211111211211212121212222212111111111111111111", "positions_angstrom": [[6.782, 2.084, 7.543], [9.528, 8.44, 10.598], [2.41, 1.189, 8.34], [6.141, 0.869, 5.303], [0.988, 9.742, 13.266], [6.708, 7.78, 6.571], [5.125, 10.281, 12.222], [0.288, 1.526, 11.349], [10.236, 5.416, 9.839], [6.302, 10.177, 13.352], [3.724, 3.402, 9.685], [4.824, 8.987, 5.424], [7.979, 6.825, 6.99], [3.554, 0.869, 10.565], [4.812, 6.106, 9.879], [10.302, 4.183, 10.86], [10.348, 5.186, 8.225], [2.815, 2.019, 9.72], [8.368, 7.5, 9.919], [9.706, 1.882, 7.945], [1.452, 2.31, 10.534], [5.723, 0.79, 14.418], [8.751, 5.968, 10.264], [5.014, 4.557, 7.74], [4.84, 10.419, 10.648], [10.426, 5.354, 6.609], [1.465, 5.712, 6.158], [6.406, 4.256, 13.518], [1.595, 8.978, 9.753], [2.702, 5.34, 8.435], [10.191, 2.258, 12.718], [10.083, 3.88, 6.053], [3.048, 6.304, 13.842], [9.359, 0.531, 8.78], [7.016, 2.098, 5.93], [4.957, 0.007, 6.031], [5.346, 5.989, 5.481], [6.513, 0.741, 8.4], [1.21, 9.049, 8.063], [5.143, 7.518, 6.091], [9.977, 2.309, 6.399], [6.877, 7.758, 10.434], [2.275, 9.876, 14.271], [6.555, 5.822, 14.164], [9.336, 6.486, 6.114], [7.905, 10.429, 8.418], [4.639, 8.904, 10.053], [2.366, 6.455, 7.308], [0.948, 1.643, 6.064], [7.747, 0.069, 12.804], [6.012, 0.802, 9.924], [7.331, 5.355, 7.179], [0.801, 6.528, 10.442], [8.602, 1.874, 5.59], [9.61, 6.183, 13.645], [1.222, 7.476, 7.854], [6.362, 3.542, 5.53], [3.753, 7.246, 6.954], [2.174, 0.802, 6.744], [5.274, 7.501, 10.636], [5.979, 4.816, 6.46], [10.334, 9.829, 8.339], [5.356, 10.391, 7.629], [4.13, 4.898, 9.056], [1.809, 9.721, 6.716], [4.857, 7.317, 12.149], [9.731, 3.892, 16.531], [3.577, 0.885, 5.924], [9.638, 0.982, 10.332], [9.328, 3.751, 14.953], [0.641, 8.116, 10.769], [8.545, 7.534, 8.309], [7.656, 5.576, 20.87], [1.107, 7.614, 15.889], [2.404, 6.695, 21.167], [9.26, 6.508, 19.019], [1.076, 0.282, 12.052], [9.406, 1.443, 21.168], [10.127, 10.022, 14.145], [7.654, 8.102, 20.678], [1.161, 4.444, 13.642], [4.154, 4.111, 22.267], [4.146, 2.854, 20.684], [5.904, 8.067, 22.63], [2.404, 1.446, 21.168], [6.545, 3.267, 14.819], [5.906, 6.693, 21.162], [4.153, 9.36, 22.265], [2.407, 5.261, 22.697], [5.709, 1.438, 19.054], [2.613, 2.366, 14.861], [0.651, 8.101, 20.681], [9.258, 9.865, 16.251], [0.655, 10.222, 18.838], [3.2, 4.334, 14.028], [5.907, 5.259, 22.691], [0.652, 2.852, 20.686], [8.322, 0.903, 15.231], [7.664, 1.588, 18.364], [5.905, 1.444, 21.167], [9.405, 2.816, 22.639], [2.402, 8.068, 22.636], [5.904, 0.008, 22.694], [2.405, 0.01, 22.695], [4.154, 0.329, 20.875], [7.654, 2.851, 20.683], [3.68, 0.451, 16.62], [8.407, 6.252, 15.238], [7.572, 5.359, 18.664], [2.551, 9.009, 16.241], [4.938, 7.187, 14.112], [8.621, 3.353, 17.623], [7.723, 10.242, 17.616], [0.654, 9.357, 22.266], [7.655, 9.356, 22.264], [9.405, 0.006, 22.695], [7.103, 5.392, 16.664], [4.114, 8.053, 15.73], [4.157, 4.725, 15.7], [9.646, 4.322, 12.726], [6.243, 1.869, 16.746], [7.655, 0.327, 20.877], [2.245, 1.902, 17.092], [5.663, 3.915, 16.608], [9.404, 8.065, 22.633], [0.563, 7.058, 17.924], [1.952, 6.335, 18.918], [7.656, 4.11, 22.263], [9.863, 5.538, 16.674], [9.403, 5.259, 22.693], [5.982, 4.018, 18.677], [0.655, 4.108, 22.27], [1.932, 8.831, 18.14], [5.903, 2.819, 22.635], [6.457, 6.879, 18.92], [0.655, 0.325, 20.876], [0.656, 5.574, 20.877], [2.403, 2.818, 22.64], [9.406, 6.693, 21.164], [4.146, 8.104, 20.681], [9.503, 1.076, 19.067], [4.154, 5.578, 20.876], [8.519, 8.074, 15.804], [4.889, 4.108, 12.96], [4.91, 1.32, 17.518], [6.806, 1.618, 15.232], [6.202, 8.722, 14.028], [1.095, 6.611, 14.014], [4.801, 3.003, 19.154], [8.806, 0.411, 13.795], [7.836, 8.441, 18.733], [0.672, 3.139, 16.626], [7.673, 4.085, 12.563], [0.71, 0.295, 16.767], [4.019, 2.772, 17.72], [0.993, 8.285, 12.434], [3.776, 0.773, 14.538], [0.65, 2.704, 14.521], [2.079, 1.228, 18.942], [9.796, 8.874, 18.08]]}, "structure_after_r2SCAN": {"cell_angstrom": [10.5, 10.5, 28.0], "elements": "O O O O Si O O Si Si Si O O Si O O O O Si Si O O O O O Si Si O Si O O O O O Si Si Si O Si Si Si Si O O O O O O Si O O O O O O O O O O Si Si Si O O Si O O Si O O O Si O O O Hf O O Hf O O O Hf O O Hf O Hf Hf O O O O Hf Hf Hf O O O Hf Hf O O O O O O O Hf Hf Hf Hf O O Hf Hf O O O O Hf O O Hf Hf O Hf O Hf O O O Hf O O O O O O Hf O O O O O Be Be O Mg Be Be Mg O O O O O Mg Mg O O", "tags": "0100101111100111011011101001101010000000011100100110101000010000011011102121121212222122211211122112222222111111122211111211211212121212222212111111111111111111", "positions_angstrom": [[6.782, 2.084, 7.543], [9.571, 8.386, 10.581], [2.41, 1.189, 8.34], [6.141, 0.869, 5.303], [1.079, 9.618, 13.165], [6.708, 7.78, 6.571], [5.18, 10.153, 12.158], [0.345, 1.412, 11.305], [10.237, 5.363, 9.829], [6.401, 9.965, 13.247], [3.727, 3.395, 9.671], [4.824, 8.987, 5.424], [7.979, 6.825, 6.99], [3.595, 0.845, 10.555], [4.85, 6.108, 9.82], [10.314, 4.078, 10.764], [10.348, 5.186, 8.225], [2.85, 1.998, 9.717], [8.388, 7.466, 9.922], [9.706, 1.882, 7.945], [1.496, 2.257, 10.546], [5.846, 0.571, 14.321], [8.761, 5.929, 10.253], [5.014, 4.557, 7.74], [4.874, 10.383, 10.606], [10.426, 5.354, 6.609], [1.465, 5.712, 6.158], [6.437, 4.096, 13.296], [1.62, 8.943, 9.728], [2.702, 5.34, 8.435], [10.223, 2.09, 12.664], [10.083, 3.88, 6.053], [3.084, 6.14, 13.656], [9.359, 0.531, 8.78], [7.016, 2.098, 5.93], [4.957, 0.007, 6.031], [5.346, 5.989, 5.481], [6.513, 0.741, 8.4], [1.21, 9.049, 8.063], [5.143, 7.518, 6.091], [9.977, 2.309, 6.399], [6.899, 7.737, 10.445], [2.382, 9.744, 14.127], [6.633, 5.654, 13.924], [9.336, 6.486, 6.114], [7.905, 10.429, 8.418], [4.685, 8.898, 9.94], [2.366, 6.455, 7.308], [0.948, 1.643, 6.064], [7.84, -0.144, 12.681], [6.03, 0.815, 9.922], [7.331, 5.355, 7.179], [0.827, 6.454, 10.404], [8.602, 1.874, 5.59], [9.647, 6.023, 13.462], [1.222, 7.476, 7.854], [6.362, 3.542, 5.53], [3.753, 7.246, 6.954], [2.174, 0.802, 6.744], [5.286, 7.503, 10.578], [5.979, 4.816, 6.46], [10.334, 9.829, 8.339], [5.356, 10.391, 7.629], [4.13, 4.898, 9.056], [1.809, 9.721, 6.716], [4.776, 7.319, 12.055], [9.798, 3.742, 16.328], [3.577, 0.885, 5.924], [9.653, 0.941, 10.32], [9.352, 3.594, 14.766], [0.678, 8.039, 10.723], [8.545, 7.534, 8.309], [7.742, 5.373, 20.621], [1.198, 7.477, 15.679], [2.49, 6.492, 20.918], [9.343, 6.326, 18.774], [1.147, 0.152, 11.943], [9.492, 1.241, 20.919], [10.215, 9.893, 14.018], [7.74, 7.899, 20.429], [1.206, 4.279, 13.492], [4.24, 3.908, 22.018], [4.232, 2.652, 20.435], [5.99, 7.865, 22.381], [2.49, 1.243, 20.919], [6.554, 3.103, 14.597], [5.992, 6.491, 20.913], [4.24, 9.158, 22.016], [2.493, 5.058, 22.448], [5.766, 1.251, 18.817], [2.717, 2.218, 14.672], [0.737, 7.899, 20.432], [9.352, 9.711, 16.084], [0.745, 10.052, 18.621], [3.247, 4.182, 13.817], [5.994, 5.057, 22.441], [0.738, 2.649, 20.437], [8.427, 0.795, 15.074], [7.732, 1.424, 18.153], [5.991, 1.241, 20.918], [9.491, 2.614, 22.389], [2.488, 7.865, 22.387], [5.99, -0.195, 22.444], [2.492, -0.193, 22.445], [4.24, 0.126, 20.626], [7.74, 2.649, 20.434], [3.78, 0.292, 16.421], [8.444, 6.119, 15.048], [7.653, 5.167, 18.446], [2.648, 8.854, 16.084], [4.977, 6.985, 13.985], [8.706, 3.211, 17.432], [7.782, 10.077, 17.411], [0.74, 9.154, 22.016], [7.741, 9.153, 22.014], [9.491, -0.196, 22.446], [7.174, 5.223, 16.443], [4.203, 7.88, 15.575], [4.267, 4.624, 15.442], [9.647, 4.154, 12.627], [6.345, 1.736, 16.546], [7.741, 0.124, 20.627], [2.334, 1.74, 16.89], [5.718, 3.763, 16.402], [9.49, 7.862, 22.384], [0.65, 6.881, 17.71], [2.038, 6.104, 18.646], [7.742, 3.907, 22.014], [9.959, 5.384, 16.435], [9.49, 5.056, 22.443], [6.08, 3.82, 18.475], [0.741, 3.906, 22.021], [2.021, 8.638, 17.96], [5.99, 2.616, 22.386], [6.522, 6.675, 18.685], [0.741, 0.122, 20.626], [0.743, 5.371, 20.628], [2.489, 2.616, 22.391], [9.493, 6.49, 20.914], [4.232, 7.901, 20.432], [9.595, 0.899, 18.812], [4.24, 5.375, 20.626], [8.603, 7.924, 15.641], [4.925, 3.986, 12.709], [4.999, 1.15, 17.28], [6.908, 1.473, 15.057], [6.295, 8.49, 13.877], [1.139, 6.443, 13.858], [4.893, 2.803, 18.922], [8.893, 0.278, 13.653], [7.884, 8.258, 18.476], [0.727, 2.96, 16.406], [7.698, 3.869, 12.346], [0.844, 0.112, 16.556], [4.111, 2.619, 17.479], [1.064, 8.163, 12.361], [3.892, 0.617, 14.355], [0.737, 2.546, 14.368], [2.192, 1.044, 18.721], [9.88, 8.72, 17.88]]}, "run_times": ["melt and quench of 2 cells with the learned potential PET-MAD, 64 runs (160 atoms): 2,148 to 7,943 s each on 4 vCPUs (AMD EPYC, Intel Xeon).", "r²SCAN relaxation, 126 runs (160 atoms): 101 to 791 s each on 16 vCPUs (AMD EPYC, Intel Xeon).", "HSE06 single point, 4 runs (160 atoms): 426 to 880 s each on 16 vCPUs (AMD EPYC, Intel Xeon)."]}